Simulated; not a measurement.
{"formula": "K3NdP2S8", "space_group": "P2_1/c", "property": "orbital make-up of the electronic states", "method": {"name": "r²SCAN+rVV10, with Löwdin's projections of the states", "program": "our DFT code", "known_error": "In our tests on 61 crystals, our DFT code and VASP agreed within 0.05 eV on a centre and 1 point on a share nine times in ten, but another choice of orbitals often changes a share by 10 to 60% of itself, and typically moves a centre by 0.1 eV, or by 0.3 for an early metal's d and 0.7 for a metal's p."}, "notes": ["Our DFT code projects the states on free atoms' orbitals, made orthogonal by Löwdin's method, and our own script averages over energy, so counts and shares are approximate.", "A shell's centre is the mean energy of the middle 80% of its filled states, over all its element's atoms, and its marks are the means around their 10% and 90% points. Its count includes its share of the bonds, so a formally empty shell has one too.", "Energies are from the valence-band top, and states are counted down to −17 eV. A shell may have gaps between its marks, so its centre is a mean and needn't be a level. Weight in a distant band can pull a mark far out, and the centre too.", "The shares of the highest filled and the lowest empty state are means over any states that are degenerate with them. Those within 0.3 eV can differ, since a flatter band nearby can outweigh that state.", "The rest of the states lies in shells that aren't named, such as most elements' outer s, or in no orbital, as between the atoms. Most metals' empty p shells aren't projected on, so their neighbours' counts and shares take in part of that weight.", "The d shell of Nd is wide enough to take in part of the neighbours' states, so its weight in the filled states can be too high.", "The remaining notes are on the crystal's structure and ground state.", "Nd is calculated as trivalent, with its 4f electrons held in the core, so their moment and levels are left out. Its PAW file is pslibrary's, regenerated with an added f projector that was set by agreement with VASP.", "The gap in r²SCAN+rVV10 is usually too narrow, but the 4f levels that are left out, above all Pr's and Tb's, can really lie inside a wide gap, and make the real one narrower still."], "structure": {"cell": {"a": 9.086, "b": 16.766, "c": 9.46, "beta": 89.63}, "sites": [["K", "4e", 0.1221, 0.2127, 0.1239], ["K", "4e", 0.2321, 0.0298, 0.5164], ["K", "4e", 0.3801, 0.7056, 0.8734], ["Nd", "4e", 0.2735, 0.5151, 0.4714], ["P", "4e", 0.0247, 0.5986, 0.724], ["P", "4e", 0.4927, 0.1024, 0.2486], ["S", "4e", 0.0423, 0.0225, 0.181], ["S", "4e", 0.0671, 0.6259, 0.9262], ["S", "4e", 0.1621, 0.66, 0.5908], ["S", "4e", 0.189, 0.1278, 0.8205], ["S", "4e", 0.2875, 0.6179, 0.2211], ["S", "4e", 0.3737, 0.1777, 0.3679], ["S", "4e", 0.4481, 0.5177, 0.7602], ["S", "4e", 0.461, 0.1241, 0.0358]], "relaxed_in": "r²SCAN+rVV10", "starting_structure": "a measured one from the Crystallography Open Database"}, "values": {"filled_shells": {"K 3p": {"electrons_per_atom": 6.0, "centre_eV": -12.91, "lower_mark_eV": -13.2, "upper_mark_eV": -12.3}, "Nd 5d": {"electrons_per_atom": 1.8, "centre_eV": null, "lower_mark_eV": null, "upper_mark_eV": -0.7}, "P 3p": {"electrons_per_atom": 2.8, "centre_eV": null, "lower_mark_eV": null, "upper_mark_eV": -4.3}, "S 3p": {"electrons_per_atom": 4.7, "centre_eV": -2.06, "lower_mark_eV": -5.4, "upper_mark_eV": -0.5}}, "shares_within_0.3_eV_of_the_valence_band_top_percent": {"S 3p": 97, "Nd 5d": 1, "the rest": 2}, "shares_within_0.3_eV_of_the_conduction_band_bottom_percent": {"S 3p": 35, "Nd 5d": 24, "P 3p": 4, "the rest": 38}, "shares_of_the_highest_filled_state_percent": {"S 3p": 98, "Nd 5d": 1, "the rest": 1}, "shares_of_the_lowest_empty_state_percent": {"S 3p": 35, "Nd 5d": 22, "P 3p": 3, "the rest": 39}}, "ground_state": {"method": "r²SCAN+rVV10", "program": "our DFT code", "energy_above_hull_meV_per_atom": 0, "magnetic_order_without_4f_moments": "none"}, "notes_on_the_results": {"notes": ["Part of Nd 5d lies far down, among the s bands, which pull its lower mark down to −11.1 eV, and can pull its centre too, which comes out at −3.01 eV, so neither is given as a value.", "Part of P 3p lies far down, among the s bands, which pull its lower mark down to −12.7 eV, and can pull its centre too, which comes out at −7.51 eV, so neither is given as a value.", "The highest energy at which K 3p holds most of the states is −12.65 eV, with no empty range between that and the next filled states."]}, "run_times": {"this_property": ["Our DFT code, r²SCAN+rVV10 single point with density of states (56 atoms, 3×3×3 k-mesh, 144-point k-mesh for the density of states): 6.7 min on 16 vCPUs (AMD EPYC)."]}}